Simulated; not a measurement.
{"formula": "SrCo3(PO4)3", "space_group": "Imma", "property": "lattice thermal conductivity", "of": {"temperature_K": 300}, "method": {"name": "the phonons' Boltzmann equation with three-phonon, four-phonon and isotope scattering but none by spins, and wave-like tunnelling between branches, on forces from r²SCAN+U", "program": "The DFT code, phono3py 4.13 and FourPhonon 1.3, with our own scripts for the force constants", "known_error": "In our test of r²SCAN near 300 K on 44 crystals that are bonded in three dimensions, it lay typically 13% above single crystals' measured values and 50% above polycrystals', and one in ten was off by a factor of 2. None of those was a metal or a magnet, or held hydrogen."}, "notes": ["The crystal is taken as perfectly ordered, and any mixing of its elements on one kind of site, as in a solid solution, would usually lower the conductivity, and greatly if their masses differ widely.", "The conductivity is a mean over directions, for the perfect lattice as it is at 0 K, whether or not that survives to this temperature.", "The forces are those of the antiferromagnetic state that was calculated, at 0 K. Heat that the spins carry is left out, and so is their scattering of phonons. That scattering would lower the lattice's part, above all where the spins are disordered. In our test at 300 K, MnF₂, MnO and MnTe, and NiO and Fe₂O₃ with a U, came out at 0.7 to 1.4 times their measured conductivities, but Cr₂O₃ at 3.4 times.", "The strongest bonds set the cubic forces' share, which says little of a loosely held atom.", "The carriers' medians are weighted by the heat that each mode carries, and that of the free path needn't be the product of the other two. These medians follow whichever modes still carry the heat, so more scattering can raise them.", "Branches are counted from the lowest at each wavevector.", "The phonons' mesh has 126 wavevectors, and a listed mode's share of the heat is that of all its equivalent wavevectors together. The modes nearest Γ also stand for the longer waves that the mesh misses, so their shares, and those of the lowest frequencies, depend on the mesh.", "Tunnelling between branches is in the conductivity, and is left out of the shares of the heat and of the medians.", "An element's sites are numbered in the order in which the structure lists them.", "The heat capacity and the diffusivity too are the vibrations' alone.", "Wavevectors q are in the reciprocal axes of the conventional cell.", "The remaining notes are on the crystal's structure and ground state.", "In our tests on oxides, the gap in r²SCAN with a U missed measured ones by 0.5 eV on average, and was about as often too wide as too narrow.", "r²SCAN+U can choose the wrong magnetic order, or give one to a crystal that really has none."], "caution": "Some of these results are doubtful; see the notes after them.", "values": {"conductivity_W_per_m_K": 4.2, "conductivity_by_axis_W_per_m_K": {"a": 3.7, "b": 4.0, "c": 5.0}, "isotopically_pure_conductivity_W_per_m_K": 4.2, "conductivity_in_100_nm_grains_W_per_m_K": 2.9, "conductivity_by_axis_within_one_100_nm_grain_W_per_m_K": {"a": 2.8, "b": 2.4, "c": 3.5}, "frequency_below_which_heat_is_carried_in_100_nm_grains_cm-1": {"50%": 80, "90%": 237}, "percent_of_heat_by_the_lowest_three_branches_in_100_nm_grains": 55, "lattice_thermal_diffusivity_mm2_per_s": 1.8, "isochoric_heat_capacity_MJ_per_m3_K": 2.37, "heat_carriers": {"median_free_path_nm": 39, "median_speed_km_per_s": 3.2, "median_lifetime_ps": 9.1, "percent_of_heat_capacity_that_carries_half_the_heat": 0.53}, "frequency_below_which_heat_is_carried_cm-1": {"50%": 59, "90%": 183}, "percent_of_heat_by_frequency_cm-1": {"0 to 50": 33, "50 to 100": 40, "100 to 150": 12, "150 to 200": 6, "200 to 250": 3, "250 to 300": 1, "300 to 350": 1, "over 350": 4}, "percent_of_heat_by_branch": {"1": 35, "2": 19, "3": 15, "4": 2, "5": 2, "6": 2, "7 to 114": 25}, "modes_that_carry_the_most_heat": [{"branch": 1, "at": "q = (0, 0, 1/7)", "equivalent_wavevectors": 2, "frequency_cm-1": 25, "speed_km_per_s": 3.4, "lifetime_ps": 110, "percent_of_heat": 6.3}, {"branch": 1, "at": "q = (0, 1/3, 0)", "equivalent_wavevectors": 2, "frequency_cm-1": 29, "speed_km_per_s": 3.4, "lifetime_ps": 84, "percent_of_heat": 6.2}, {"branch": 2, "at": "q = (0, 0, 1/7)", "equivalent_wavevectors": 2, "frequency_cm-1": 27, "speed_km_per_s": 3.6, "lifetime_ps": 60, "percent_of_heat": 4.0}, {"branch": 3, "at": "q = (0, 1/3, 0)", "equivalent_wavevectors": 2, "frequency_cm-1": 58, "speed_km_per_s": 6.4, "lifetime_ps": 15, "percent_of_heat": 4.0}, {"branch": 3, "at": "q = (0, 1/3, 1/7)", "equivalent_wavevectors": 4, "frequency_cm-1": 72, "speed_km_per_s": 5.8, "lifetime_ps": 8.8, "percent_of_heat": 3.2}, {"branch": 1, "at": "q = (1/3, 1/3, 0)", "equivalent_wavevectors": 4, "frequency_cm-1": 46, "speed_km_per_s": 3.1, "lifetime_ps": 25, "percent_of_heat": 3.1}, {"branch": 3, "at": "q = (1/3, 0, 0)", "equivalent_wavevectors": 2, "frequency_cm-1": 75, "speed_km_per_s": 6.0, "lifetime_ps": 9.4, "percent_of_heat": 3.0}, {"branch": 1, "at": "q = (1/3, 0, 0)", "equivalent_wavevectors": 2, "frequency_cm-1": 36, "speed_km_per_s": 3.2, "lifetime_ps": 30, "percent_of_heat": 2.8}], "heat_capacity_weighted_anharmonic_linewidth_percent_of_frequency": 1.6, "cubic_forces_at_classical_thermal_displacements_percent_of_harmonic": 14, "four_phonon_percent_of_heat_carrying_phonons_scattering": 5, "tunnelling_percent_of_conductivity": 9}, "structure": {"cell": {"a": 10.361, "b": 13.278, "c": 6.549}, "sites": [["Sr", "4e", 0, 0.25, 0.4054], ["Co", "4a", 0, 0, 0], ["Co", "8g", 0.25, 0.6328, 0.25], ["P", "4e", 0, 0.25, 0.914], ["P", "8g", 0.25, 0.072, 0.25], ["O", "8h", 0, 0.1564, 0.0501], ["O", "8i", 0.1177, 0.25, 0.7676], ["O", "16j", 0.1385, 0.0052, 0.798], ["O", "16j", 0.209, 0.1354, 0.4322]], "relaxed_in": "r²SCAN+U (U = 2.3 eV on Co)", "starting_structure": "a guess, made by putting other elements into another crystal's structure, and relaxing or resizing it with learned potentials"}, "ground_state": {"method": "r²SCAN+U", "program": "dft", "energy_above_hull_meV_per_atom": 0, "magnetic_order": "antiferromagnetic", "kind_of_order_is_decided_in_this_method": false}, "notes_on_the_results": {"notes": ["Those differ slightly, which adds to the error of any difference between the runs, and can by itself fail a check.", "The force constants were fitted to the forces in 20 randomly displaced supercells, without the long-range forces of Born charges, which couldn't be calculated.", "The conductivity would be 5% higher without four-phonon scattering, and 1% higher in the relaxation-time approximation.", "Our own correction for the longest sound waves, which phono3py's mesh samples poorly, gives 18% of the conductivity.", "The grains' walls are taken to scatter every phonon. The conductivity in grains includes 0.37 W/(m K) of tunnelling, which was calculated again with the walls' scattering added to the modes' widths. The values by axis within one grain include tunnelling.", "Tunnelling isn't calculated again for the mean values without four-phonon scattering and with one isotope of each element, but is held at 0.36 W/(m K).", "By the fitted force constants, the lowest optical mode at Γ is 84 cm⁻¹, moving the atoms mostly along b, with 79% of its kinetic energy on Sr and 14% on Co (14% on Co2); and the lowest mode of the waves that double the cell, at q = (1/2, 1/2, 0), is 64 cm⁻¹, moving the atoms mostly along c, with 31% of its kinetic energy on O (12% on O4), 31% on Co (25% on Co2), 24% on Sr and 15% on P (11% on P2). A mode can be low because its atoms are heavy, so these shares needn't show which atom is held most loosely.", "A separate calculation of its harmonic spectrum, by frozen waves, found no imaginary mode at its own wavevectors."]}, "run_times": {"this_property": ["Drawing of randomly displaced supercells: 5 s on 4 vCPUs (AMD EPYC).", "r²SCAN+U single point, 16 runs (spin-polarised): from 1.9 min (304 atoms, 1 k-point) to 30 min (304 atoms, 2 k-points) on 16 vCPUs, summing to 2.1 h.", "r²SCAN+U single point, 2 runs (380 atoms, 2×2×2 k-mesh, spin-polarised): 32 to 47 min each on 32 vCPUs (Intel Xeon).", "r²SCAN+U single point, 5 runs (spin-polarised): from 44 min (228 atoms, 4 k-points) to 2.5 h (380 atoms, 2 k-points) on 32 vCPUs (Intel Xeon), summing to 8.6 h.", "r²SCAN+U single point (380 atoms, 1 k-point, spin-polarised): 63 min on 16 vCPUs (AMD EPYC).", "PBEsol+U single point, 4 runs (76 atoms, spin-polarised): from 14 s (12 k-points) to 77 s (64 k-points) on 16 vCPUs, summing to 3.1 min.", "PBEsol+U search for the lowest filling of the orbitals (76 atoms, 4 k-points, spin-polarised, light settings): 2.7 min on 16 vCPUs (AMD EPYC).", "PBEsol+U relaxation (76 atoms, 24 k-points, spin-polarised, 6 steps): 42 s on 16 vCPUs (AMD EPYC).", "PBEsol+U single point with band energies, 2 runs (76 atoms, 54 k-points, spin-polarised): 38 s (bands at 9 k-points) and 80 s (bands at 53 k-points) on 16 vCPUs (AMD EPYC).", "phono3py and FourPhonon, phonon Boltzmann transport with three-phonon scattering and randomly sampled four-phonon processes, after a fit of force constants to given forces (38 atoms, 126 three-phonon q-points): 7.6 min on 16 vCPUs (AMD EPYC).", "Together these used 371 vCPU-hours."]}}